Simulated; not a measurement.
{"film": "amorphous Ga–Zn oxide (Ga:Zn = 1:1)", "defect": "one H in an oxygen vacancy", "method": "Plane-wave PAW DFT in VASP 6.6.1, with the potentials In_d, Ga_d_GW, Zn, O and H, at 450 eV, in a periodic amorphous cell of about 72 metal atoms, made self-consistent at the one k-point (¼, ¼, ¼). Each run begins with a rough one in PBEsol, which in a charged cell gives a BRMIX warning, as it starts from neutral atoms. Every run is a single point at a structure that r²SCAN relaxed in our DFT code, in a cell that a learned potential had quenched. A defect's structure is a minimum from a search about one site. It needn't be the lowest there, nor its charge the stable one. The cell has one defect for about 100 O, and a uniform background cancels any charge. Its O are matched to the perfect film's by the least movement, which also names any vacant site, and a distance from the defect is from the nearest of that site and its H. r²SCAN and LAK are meta-GGAs, and HSE06 is a screened hybrid. A hyperfine coupling, as ESR or ENDOR sees it, is between the cell's one unpaired electron and a nucleus, with the atoms at rest, scalar relativity and no spin–orbit coupling. It has an isotropic (Fermi contact) part and a dipolar one, and its principal values include both. The core's polarisation is included for O, and left out for the metals. The nuclear g-factors are 5.586 for ¹H, −0.758 for ¹⁷O, 1.231 for ¹¹⁵In, 1.344 for ⁶⁹Ga and 0.350 for ⁶⁷Zn, from PySCF's table. An atom's spin is that within its own sphere, so the atoms' spins add up to less than one, and H's small sphere holds only about 37% of a neutral H atom's. The spread is the share of the atoms over which the spin lies, by the participation ratio of their spins' sizes. The pattern's standard deviation is that in field of all the ESR lines together, resolved splittings included, from the couplings of all the cell's In, Ga and H, taken as those isotopes, over all directions, at a g of 2 and in a much greater field. It isn't one line's width, and where one nucleus gives most of it, ESR may see separate lines. In, Ga and Zn count as bonded to O within 2.65, 2.35 and 2.5 Å, and to H within 2.45, 2.2 and 2.25, and H to O within 1.3.", "film's_making": "The film is modelled by 8 cubic, periodic and stoichiometric cells of 162 atoms, with no surface and no hydrogen of their own. A learned potential cooled each from a melt, at 10 K/ps from 1,900 to 700 K, at no pressure. r²SCAN relaxed the cells to zero pressure, though a cube keeps a shear stress of about 1 GPa, and aged them: it put a vacancy (neutral, and +2) or a proton at each O, or a hydride beside each metal atom, relaxed, undid that and relaxed again, and kept any form that was over 0.04 eV lower with no O–O or metal–metal bond. A wider search can still find lower ones. A sputtered or ALD film isn't made so, and its structure may differ.", "known_errors": "Such a form is almost never the stable one, and many sites have none. Of about 2,100, 99% lay over the mean of the two neighbouring charges in HSE06, and a neutral H atom by 1.7 to 3.2 eV. In eight small radicals in r²SCAN, each element's largest principal values were on average within 3% of those of PySCF with all electrons. In another, whose spin lies in a p orbital of O, r²SCAN's isotropic part there was 50% too large, and HSE06's 4%. At a Zn with spin in its d shell, the core's term that is left out can exceed the isotropic coupling. In six defects' cells in r²SCAN, four k-points moved the largest isotropic coupling by at most 3%, though in three the gap closed, so a larger cell, which wasn't tried, might not hold the electron so. LAK's and HSE06's values are at r²SCAN's structure, and would differ at their own. No second code has repeated a film.", "lab_check": "Against the largest principal values at ten nuclei, of interstitial Zn in ZnSe, H in CaF₂, muonium in MgO and the radicals ZnH, GaO and InO, HSE06's median miss was 5%, with eight within 30%, which passes our bars of 15% and three quarters. r²SCAN's was 5%, and LAK's 6%. But the only Ga and In among them, in GaO and InO, were 46 and 68% too small in HSE06, 30 and 44% in r²SCAN, and 10 and 12% in LAK. We found no measured coupling of a vacancy, or in a film.", "series": "Hyperfine couplings: single H atoms in oxygen vacancies in amorphous Ga–Zn oxide (Ga:Zn = 1:1)", "cell": {"name": "cell 7, site 87", "atoms_with_no_defect": "Ga36 Zn36 O90", "side_Å": 12.69, "film's_density_g/cm³": 5.17}, "charge": "0", "hydrogen_is": "H on metal", "metals_about_the_vacant_site_in_the_perfect_film": "GaZn2", "atoms_within_4_Å_of_the_defect_or_described_below,_by_their_numbers_in_this_cell,_xyz_in_Å": "the vacant site: 1.30 1.15 1.73; H 161: 0.00 0.00 0.00; Ga 22: 1.02 1.17 0.17; Zn 44: 0.15 2.25 2.30; Ga 4: 0.51 -1.78 0.65; O 103: 1.61 -0.95 1.89; O 116: -1.27 -1.57 1.09; Zn 51: 2.10 0.04 3.62; O 100: -0.11 2.38 -0.74; O 132: 1.59 -1.78 -0.83; O 119: 2.69 1.08 -0.56; Ga 11: -1.88 2.05 -0.16; O 102: -1.66 1.68 1.69; O 93: -1.11 -1.82 -2.06; O 99: -2.76 0.79 -1.14; Zn 63: -2.33 -0.39 2.04; O 127: 3.22 1.83 4.10; O 121: -0.16 2.74 4.13; O 139: 0.45 4.26 2.07; O 114: 0.49 -0.08 4.67; O 98: 3.91 -0.43 2.98; Zn 36: 0.75 -1.83 -2.65; Ga 3: 3.09 -0.66 -1.34; Ga 17: 3.33 -1.62 1.71; Ga 35: 4.56 1.28 2.85; Ga 25: -2.53 -0.65 -2.27; Ga 13: 3.88 2.56 -0.28; O 145: 2.67 3.98 -0.05; O 78: 0.23 1.19 -3.42; O 125: 4.80 2.40 1.36; Ga 29: 0.03 2.77 -2.58; O 158: 0.36 -3.64 1.20; Zn 54: 2.25 4.95 1.60", "about_this_form": ["A wider search in r²SCAN has since found a lower form at this site and charge."], "electrons": "one more than O²⁻, OH⁻, H⁻ and H₂ need", "energy_over_the_mean_of_the_two_neighbouring_charges'_forms_in_HSE06_in_dft,_which_is_positive_if_this_form_is_never_the_stable_one_eV": 1.36, "spin's_spread": {"r²SCAN": 0.043, "LAK": 0.043, "HSE06": 0.037}, "atom_with_the_most_spin_in_its_sphere": {"r²SCAN": "Ga 22", "LAK": "Ga 22", "HSE06": "Ga 22"}, "nuclei,_which_are_any_H_and_the_atoms_with_the_most_spin_or_contact_density": [{"nucleus": "¹H of atom 161", "neighbours_(and_how_many_O_each_metal_has)": "Ga at 1.56 Å (2 O), Ga at 1.96 Å (4 O); nearest O at 2.30 and 2.50 Å", "spin_in_s,_p_and_d": {"r²SCAN": "0.041 0.000 0.000", "LAK": "0.037 0.000 0.000", "HSE06": "0.039 0.000 0.000"}, "isotropic_coupling_MHz": {"r²SCAN": 160, "LAK": 143, "HSE06": 150}, "principal_values_MHz": {"r²SCAN": [158, 160, 163], "LAK": [141, 142, 146], "HSE06": [148, 150, 153]}}, {"nucleus": "⁶⁹Ga of atom 22", "neighbours": "O at 1.83 and 1.89 Å; H at 1.56 Å; nearest metal Zn at 2.54 Å", "from_the_defect_Å": 1.56, "in_the_perfect_film": "O at 1.80, 1.83, 1.85 and 1.88 Å; nearest metal Ga at 2.82 Å", "moved_from_there_Å": 0.34, "spin_in_s,_p_and_d": {"r²SCAN": "0.036 0.114 0.013", "LAK": "0.039 0.114 0.013", "HSE06": "0.040 0.123 0.014"}, "isotropic_coupling_MHz": {"r²SCAN": 636, "LAK": 687, "HSE06": 693}, "principal_values_MHz": {"r²SCAN": [557, 561, 790], "LAK": [604, 609, 847], "HSE06": [611, 615, 854]}}, {"nucleus": "⁶⁷Zn of atom 44", "neighbours": "O at 1.92, 1.99 and 2.04 Å; nearest metal Ga at 2.54 Å", "from_the_defect_Å": 1.7, "in_the_perfect_film": "O at 1.85, 1.92, 1.99 and 2.03 Å; nearest metal Ga at 2.81 Å", "moved_from_there_Å": 0.17, "spin_in_s,_p_and_d": {"r²SCAN": "0.080 0.073 0.006", "LAK": "0.084 0.077 0.003", "HSE06": "0.084 0.074 0.006"}, "isotropic_coupling_MHz": {"r²SCAN": 363, "LAK": 361, "HSE06": 367}, "principal_values_MHz": {"r²SCAN": [348, 352, 388], "LAK": [346, 349, 387], "HSE06": [353, 355, 393]}}, {"nucleus": "¹⁷O of atom 102", "neighbours_(and_how_many_O_each_metal_has)": "Ga at 1.90 Å (4 O), Ga at 1.96 Å (4 O), Zn at 1.99 Å (3 O), Zn at 2.19 Å (4 O)", "from_the_defect_Å": 2.9, "in_the_perfect_film": "Ga at 1.89 Å (4 O), Ga at 1.94 Å (4 O), Zn at 1.99 Å (4 O), Zn at 2.14 Å (4 O)", "moved_from_there_Å": 0.1, "spin_in_s,_p_and_d": {"r²SCAN": "0.004 0.043 0.000", "LAK": "0.004 0.044 0.000", "HSE06": "0.004 0.040 0.000"}, "isotropic_coupling_MHz": {"r²SCAN": -33.0, "LAK": -35.5, "HSE06": -31.7}, "principal_values_MHz": {"r²SCAN": [-24.3, -24.6, -50.2], "LAK": [-27.2, -27.4, -52.0], "HSE06": [-23.3, -23.8, -47.9]}}, {"nucleus": "¹⁷O of atom 139", "neighbours_(and_how_many_O_each_metal_has)": "Ga at 1.90 Å (4 O), Zn at 1.99 Å (4 O), Zn at 2.00 Å (4 O), Zn at 2.04 Å (3 O)", "from_the_defect_Å": 3.24, "in_the_perfect_film": "Ga at 1.90 Å (4 O), Zn at 1.98 Å (4 O), Zn at 1.99 Å (4 O), Zn at 2.03 Å (4 O)", "moved_from_there_Å": 0.07, "spin_in_s,_p_and_d": {"r²SCAN": "0.003 0.041 0.000", "LAK": "0.003 0.043 0.000", "HSE06": "0.003 0.037 0.000"}, "isotropic_coupling_MHz": {"r²SCAN": -28.7, "LAK": -30.3, "HSE06": -27.3}, "principal_values_MHz": {"r²SCAN": [-20.5, -20.5, -45.2], "LAK": [-22.2, -22.4, -46.4], "HSE06": [-19.8, -19.9, -42.2]}}, {"nucleus": "⁶⁹Ga of atom 4", "neighbours": "O at 1.84, 1.84, 1.85 and 1.95 Å; H at 1.96 Å; nearest metal Zn at 2.84 Å", "from_the_defect_Å": 1.96, "in_the_perfect_film": "O at 1.81, 1.83, 1.83 and 1.90 Å; nearest metal Zn at 2.74 Å", "moved_from_there_Å": 0.1, "spin_in_s,_p_and_d": {"r²SCAN": "-0.001 0.001 0.003", "LAK": "-0.001 0.001 0.003", "HSE06": "-0.001 0.001 0.003"}, "isotropic_coupling_MHz": {"r²SCAN": -20.8, "LAK": -20.4, "HSE06": -19.6}, "principal_values_MHz": {"r²SCAN": [-16.4, -22.6, -23.5], "LAK": [-16.1, -22.2, -23.1], "HSE06": [-15.3, -21.5, -22.2]}}, {"nucleus": "⁶⁷Zn of atom 51", "neighbours": "O at 1.92, 1.98, 2.05 and 2.17 Å; nearest metal Ga at 2.82 Å", "from_the_defect_Å": 2.34, "in_the_perfect_film": "O at 1.93, 1.96, 2.00 and 2.02 Å; nearest metal Ga at 2.83 Å", "moved_from_there_Å": 0.52, "spin_in_s,_p_and_d": {"r²SCAN": "-0.001 0.000 0.004", "LAK": "-0.001 0.000 0.004", "HSE06": "-0.001 0.001 0.003"}, "isotropic_coupling_MHz": {"r²SCAN": -4.1, "LAK": -5.0, "HSE06": -3.5}, "principal_values_MHz": {"r²SCAN": [-2.7, -4.7, -5.0], "LAK": [-3.6, -5.7, -5.9], "HSE06": [-2.2, -4.0, -4.2]}}], "ESR_pattern's_standard_deviation_mT": {"whole": {"r²SCAN": 26.0, "LAK": 27.9, "HSE06": 28.2}, "without_the_nucleus_that_adds_most": {"r²SCAN": 3.1, "LAK": 2.8, "HSE06": 2.9}}, "run_times": ["r²SCAN single point with spin, and hyperfine couplings, in VASP (162 atoms): 1,816 s on 16 vCPUs (AMD EPYC).", "LAK single point with spin, and hyperfine couplings, in VASP (162 atoms): 2,457 s on 16 vCPUs (AMD EPYC).", "HSE06 single point with spin, and hyperfine couplings, in VASP (162 atoms): 3,034 s on 32 vCPUs (AMD EPYC)."]}